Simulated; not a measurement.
{"series": "Capture at the (+1/0) level of defects on a site of Ti in anatase TiO₂", "what_changes": "the atom that is put in", "about": "These values are gathered from the members' own records, and the series may have further members that aren't given here. A pair of members is compared in the methods that have both. The methods disagree on it if two put it in opposite orders, each by more than any stated margin, and it's otherwise too close to tell if one is within that margin. Signs are counted likewise. A percentage is null where the mean size is within the margin. Agreement between methods doesn't show that they're right.", "quantities": [{"quantity": "the level above the valence band, in eV", "methods_and_checks": ["DFT, in supercells of 120 to 224 sites, with the screened hybrid HSE06, r²SCAN with 1/ε∞ of exact exchange (DD-r²SCAN), the middle-range hybrid HISS and plain r²SCAN. Each has its own band edges and its own curves, along the line between the two charges' minima. A small v is a vacancy. HSE06's levels passed their lab check, missing 55 measured ones, mostly in Si, Ge and GaN, by 0.13 eV on average (10% of the gap), while HISS's and r²SCAN's failed it. HSE06's differences within a host missed by 0.14 eV, nearly their own mean size, its only three in oxides were about 0.4 eV too shallow, and no gate oxide or silicon nitride was checked."], "members": [{"member": "Mg_Ti", "note": "Its own record has further notes. The search for starts, in HSE06 or r²SCAN, met a state well under its own lowest Mg_Ti(+1), at this charge or another, in which the host had rearranged further or another defect had formed. That state wasn't taken as a start. The search for starts, in HSE06 or r²SCAN, met a state well under its own lowest Mg_Ti(0), at this charge or another, in which the host had rearranged further or another defect had formed. That state wasn't taken as a start.", "HSE06": 0.82, "DD-r²SCAN": 1.02, "HISS": 1.43}, {"member": "Al_Ti", "note": "Its own record has further notes. It's outside the gap in r²SCAN. The search for starts, in HSE06 or r²SCAN, met a state well under its own lowest Al_Ti(+1), at this charge or another, in which the host had rearranged further or another defect had formed. That state wasn't taken as a start. The search for starts, in HSE06 or r²SCAN, met a state well under its own lowest Al_Ti(0), at this charge or another, in which the host had rearranged further or another defect had formed. That state wasn't taken as a start.", "HSE06": 0.65, "DD-r²SCAN": 0.84, "HISS": 1.21, "r²SCAN": -0.02}, {"member": "Sc_Ti", "note": "Its own record has further notes. The search for starts, in HSE06 or r²SCAN, met a state well under its own lowest Sc_Ti(+1), at this charge or another, in which the host had rearranged further or another defect had formed. That state wasn't taken as a start. The search for starts, in HSE06 or r²SCAN, met a state well under its own lowest Sc_Ti(0), at this charge or another, in which the host had rearranged further or another defect had formed. That state wasn't taken as a start.", "DD-r²SCAN": 0.89, "HISS": 1.26, "r²SCAN": 0.02}, {"member": "V_Ti", "note": "Its own record has further notes.", "HSE06": 2.07, "DD-r²SCAN": 2.19, "HISS": 2.08, "r²SCAN": 1.84}, {"member": "Cr_Ti", "HSE06": 1.23, "DD-r²SCAN": 1.28, "HISS": 1.27, "r²SCAN": 0.97}, {"member": "Mn_Ti", "note": "Its own record has further notes. The search for starts, in HSE06 or r²SCAN, met a state well under its own lowest Mn_Ti(+1), at this charge or another, in which the host had rearranged further or another defect had formed. That state wasn't taken as a start.", "HSE06": 0.71, "DD-r²SCAN": 0.91, "HISS": 1.27, "r²SCAN": 0.07}, {"member": "Fe_Ti", "note": "Its own record has further notes. The search for starts, in HSE06 or r²SCAN, met a state well under its own lowest Fe_Ti(+1), at this charge or another, in which the host had rearranged further or another defect had formed. That state wasn't taken as a start.", "HSE06": 0.9, "DD-r²SCAN": 1.05, "HISS": 1.02, "r²SCAN": 0.91}, {"member": "Co_Ti", "note": "Its own record has further notes. The search for starts, in HSE06 or r²SCAN, met a state well under its own lowest Co_Ti(+1), at this charge or another, in which the host had rearranged further or another defect had formed. That state wasn't taken as a start. The search for starts, in HSE06 or r²SCAN, met a state well under its own lowest Co_Ti(0), at this charge or another, in which the host had rearranged further or another defect had formed. That state wasn't taken as a start.", "DD-r²SCAN": 1.06, "HISS": 1.39}, {"member": "Ni_Ti", "note": "Its own record has further notes. The search for starts, in HSE06 or r²SCAN, met a state well under its own lowest Ni_Ti(+1), at this charge or another, in which the host had rearranged further or another defect had formed. That state wasn't taken as a start. The search for starts, in HSE06 or r²SCAN, met a state well under its own lowest Ni_Ti(0), at this charge or another, in which the host had rearranged further or another defect had formed. That state wasn't taken as a start.", "HSE06": 0.82, "DD-r²SCAN": 1.03, "HISS": 1.4, "r²SCAN": 0.14}, {"member": "Cu_Ti", "note": "Its own record has further notes. The search for starts, in HSE06 or r²SCAN, met a state well under its own lowest Cu_Ti(+1), at this charge or another, in which the host had rearranged further or another defect had formed. That state wasn't taken as a start. The search for starts, in HSE06 or r²SCAN, met a state well under its own lowest Cu_Ti(0), at this charge or another, in which the host had rearranged further or another defect had formed. That state wasn't taken as a start.", "DD-r²SCAN": 0.99, "HISS": 1.35, "r²SCAN": 0.13}, {"member": "Zn_Ti", "note": "Its own record has further notes. The search for starts, in HSE06 or r²SCAN, met a state well under its own lowest Zn_Ti(+1), at this charge or another, in which the host had rearranged further or another defect had formed. That state wasn't taken as a start. The search for starts, in HSE06 or r²SCAN, met a state well under its own lowest Zn_Ti(0), at this charge or another, in which the host had rearranged further or another defect had formed. That state wasn't taken as a start.", "HSE06": 0.91, "HISS": 1.5, "r²SCAN": 0.18}, {"member": "Ge_Ti", "note": "Its own record has further notes. It's outside the gap in r²SCAN.", "DD-r²SCAN": 0.83, "r²SCAN": -0.02}, {"member": "Y_Ti", "note": "Its own record has further notes. The search for starts, in HSE06 or r²SCAN, met a state well under its own lowest Y_Ti(+1), at this charge or another, in which the host had rearranged further or another defect had formed. That state wasn't taken as a start. The search for starts, in HSE06 or r²SCAN, met a state well under its own lowest Y_Ti(0), at this charge or another, in which the host had rearranged further or another defect had formed. That state wasn't taken as a start.", "HSE06": 0.89, "HISS": 1.49, "r²SCAN": 0.18}, {"member": "Sn_Ti", "note": "Its own record has further notes. It's outside the gap in r²SCAN.", "HISS": 1.15, "r²SCAN": -0.03}, {"member": "Bi_Ti", "note": "0 is never the stable charge.", "HSE06": 2.93, "DD-r²SCAN": 3.09, "HISS": 3.62, "r²SCAN": 2.12}]}, {"quantity": "the mean of the two charges' relaxation energies, in eV", "methods_and_checks": ["DFT, in supercells of 120 to 224 sites, with the screened hybrid HSE06, r²SCAN with 1/ε∞ of exact exchange (DD-r²SCAN), the middle-range hybrid HISS and plain r²SCAN. Each has its own band edges and its own curves, along the line between the two charges' minima. A small v is a vacancy. These missed their lab check: 20 in HSE06, mostly in GaN, were too large by 0.17 eV on average (53% of their mean), as an offset and not a factor, though changes within a host were good to 28%."], "members": [{"member": "Mg_Ti", "note": "Its own record has further notes. HSE06's, DD-r²SCAN's and r²SCAN's rest on an extended curve.", "HSE06": 1.41, "DD-r²SCAN": 1.44, "HISS": 1.68}, {"member": "Al_Ti", "note": "Its own record has further notes. HSE06's, DD-r²SCAN's and r²SCAN's rest on an extended curve.", "HSE06": 1.21, "DD-r²SCAN": 1.25, "HISS": 1.53, "r²SCAN": 0.77}, {"member": "Sc_Ti", "note": "Its own record has further notes. HSE06's, DD-r²SCAN's and r²SCAN's rest on an extended curve. In HSE06, DD-r²SCAN, HISS and r²SCAN Sc_Ti(0) changes its electronic state on the way to the conduction band, probably as its remaining hole hops to the carrier's atom.", "HSE06": 1.31, "DD-r²SCAN": 1.34, "HISS": 1.58, "r²SCAN": 0.84}, {"member": "V_Ti", "note": "Its own record has further notes.", "HSE06": 1.04, "DD-r²SCAN": 1.02, "HISS": 1.15, "r²SCAN": 0.78}, {"member": "Cr_Ti", "HSE06": 1.18, "DD-r²SCAN": 1.13, "HISS": 1.33, "r²SCAN": 0.9}, {"member": "Mn_Ti", "note": "Its own record has further notes. HSE06's, DD-r²SCAN's and r²SCAN's rest on an extended curve.", "HSE06": 1.27, "DD-r²SCAN": 1.29, "HISS": 1.5, "r²SCAN": 0.85}, {"member": "Fe_Ti", "note": "Its own record has further notes.", "r²SCAN": 0.88}, {"member": "Co_Ti", "note": "Its own record has further notes. HSE06's rests on an extended curve.", "HSE06": 1.17, "HISS": 1.44, "r²SCAN": 0.7}, {"member": "Ni_Ti", "note": "Its own record has further notes. HSE06's, DD-r²SCAN's and r²SCAN's rest on an extended curve.", "HSE06": 1.29, "DD-r²SCAN": 1.31, "r²SCAN": 0.96}, {"member": "Cu_Ti", "note": "Its own record has further notes. HSE06's, DD-r²SCAN's and r²SCAN's rest on an extended curve.", "HSE06": 1.09, "DD-r²SCAN": 1.13, "HISS": 1.28}, {"member": "Zn_Ti", "note": "Its own record has further notes. HSE06's, DD-r²SCAN's and r²SCAN's rest on an extended curve.", "HSE06": 1.4, "DD-r²SCAN": 1.43, "HISS": 1.66, "r²SCAN": 1.03}, {"member": "Ge_Ti", "note": "Its own record has further notes. HSE06's, DD-r²SCAN's, HISS's and r²SCAN's rest on an extended curve.", "HSE06": 1.28, "DD-r²SCAN": 1.31, "HISS": 1.62}, {"member": "Y_Ti", "note": "Its own record has further notes. HSE06's, DD-r²SCAN's and r²SCAN's rest on an extended curve.", "HSE06": 1.43, "DD-r²SCAN": 1.46, "HISS": 1.68, "r²SCAN": 1.02}, {"member": "Sn_Ti", "note": "Its own record has further notes. HSE06's, DD-r²SCAN's and r²SCAN's rest on an extended curve.", "DD-r²SCAN": 1.22, "HISS": 1.46}, {"member": "Bi_Ti", "note": "0 is never the stable charge.", "HISS": 1.14, "r²SCAN": 0.83}]}, {"quantity": "the classical barrier to capturing an electron, in eV, where the level is in the gap and the curves give one under 2.5", "methods_and_checks": ["DFT, in supercells of 120 to 224 sites, with the screened hybrid HSE06, r²SCAN with 1/ε∞ of exact exchange (DD-r²SCAN), the middle-range hybrid HISS and plain r²SCAN. Each has its own band edges and its own curves, along the line between the two charges' minima. A small v is a vacancy. These missed their lab check: half of 16 in HSE06 were 0.12 to 2.3 eV where the measured activation energy is under 0.09, so a high one doesn't show that the real capture is slow."], "members": [{"member": "Mg_Ti", "note": "Its own record has further notes."}, {"member": "Al_Ti", "note": "Its own record has further notes. HSE06's, DD-r²SCAN's and HISS's rest on an extended curve."}, {"member": "Sc_Ti", "note": "Its own record has further notes. HSE06's, DD-r²SCAN's and HISS's rest on an extended curve. In HSE06, DD-r²SCAN and HISS Sc_Ti(0) changes its electronic state on the way to the conduction band, probably as its remaining hole hops to the carrier's atom."}, {"member": "V_Ti", "note": "Its own record has further notes. HSE06's, DD-r²SCAN's, HISS's and r²SCAN's rest on an extended curve.", "HSE06": 0.05, "r²SCAN": 0.01}, {"member": "Cr_Ti", "note": "r²SCAN's rests on an extended curve.", "r²SCAN": 0.09}, {"member": "Mn_Ti", "note": "Its own record has further notes."}, {"member": "Fe_Ti", "note": "Its own record has further notes. HSE06's, DD-r²SCAN's, HISS's and r²SCAN's rest on an extended curve."}, {"member": "Co_Ti", "note": "Its own record has further notes. HSE06's, DD-r²SCAN's, HISS's and r²SCAN's rest on an extended curve."}, {"member": "Ni_Ti", "note": "Its own record has further notes."}, {"member": "Cu_Ti", "note": "Its own record has further notes. HSE06's, DD-r²SCAN's, HISS's and r²SCAN's rest on an extended curve."}, {"member": "Zn_Ti", "note": "Its own record has further notes."}, {"member": "Ge_Ti", "note": "Its own record has further notes."}, {"member": "Y_Ti", "note": "Its own record has further notes. HSE06's, DD-r²SCAN's and r²SCAN's rest on an extended curve."}, {"member": "Sn_Ti", "note": "Its own record has further notes."}, {"member": "Bi_Ti", "note": "0 is never the stable charge.", "HSE06": 0.02, "DD-r²SCAN": 0.0, "HISS": 0.02, "r²SCAN": 0.06}]}, {"quantity": "the classical barrier to capturing a hole, in eV, where the level is in the gap and the curves give one under 2.5", "methods_and_checks": ["DFT, in supercells of 120 to 224 sites, with the screened hybrid HSE06, r²SCAN with 1/ε∞ of exact exchange (DD-r²SCAN), the middle-range hybrid HISS and plain r²SCAN. Each has its own band edges and its own curves, along the line between the two charges' minima. A small v is a vacancy. These missed their lab check: half of 16 in HSE06 were 0.12 to 2.3 eV where the measured activation energy is under 0.09, so a high one doesn't show that the real capture is slow."], "members": [{"member": "Mg_Ti", "note": "Its own record has further notes. HSE06's, DD-r²SCAN's and r²SCAN's rest on an extended curve.", "HSE06": 0.05, "DD-r²SCAN": 0.02, "HISS": 0.01}, {"member": "Al_Ti", "note": "Its own record has further notes. HSE06's, DD-r²SCAN's and HISS's rest on an extended curve.", "HSE06": 0.05, "DD-r²SCAN": 0.02, "HISS": 0.02}, {"member": "Sc_Ti", "note": "Its own record has further notes. HSE06's, DD-r²SCAN's, HISS's and r²SCAN's rest on an extended curve.", "HSE06": 0.06, "DD-r²SCAN": 0.03, "HISS": 0.02}, {"member": "V_Ti", "note": "Its own record has further notes."}, {"member": "Cr_Ti", "note": "r²SCAN's rests on an extended curve.", "HSE06": 0.02, "DD-r²SCAN": 0.04, "HISS": 0.0, "r²SCAN": 0.01}, {"member": "Mn_Ti", "note": "Its own record has further notes. HSE06's, DD-r²SCAN's and r²SCAN's rest on an extended curve.", "HSE06": 0.06, "DD-r²SCAN": 0.02, "HISS": 0.01}, {"member": "Fe_Ti", "note": "Its own record has further notes. DD-r²SCAN's, HISS's and r²SCAN's rest on an extended curve.", "HSE06": 0.0, "DD-r²SCAN": 0.01, "HISS": 0.0, "r²SCAN": 0.0}, {"member": "Co_Ti", "note": "Its own record has further notes. HSE06's and DD-r²SCAN's rest on an extended curve.", "HSE06": 0.03, "DD-r²SCAN": 0.01, "HISS": 0.0, "r²SCAN": 0.01}, {"member": "Ni_Ti", "note": "Its own record has further notes. HSE06's, DD-r²SCAN's and r²SCAN's rest on an extended curve.", "HSE06": 0.04, "DD-r²SCAN": 0.01, "HISS": 0.0}, {"member": "Cu_Ti", "note": "Its own record has further notes. HSE06's, DD-r²SCAN's and r²SCAN's rest on an extended curve.", "HSE06": 0.02, "DD-r²SCAN": 0.0, "HISS": 0.0}, {"member": "Zn_Ti", "note": "Its own record has further notes. HSE06's, DD-r²SCAN's and r²SCAN's rest on an extended curve.", "HSE06": 0.04, "DD-r²SCAN": 0.01, "HISS": 0.0}, {"member": "Ge_Ti", "note": "Its own record has further notes. HSE06's, DD-r²SCAN's and HISS's rest on an extended curve.", "HSE06": 0.07, "DD-r²SCAN": 0.03, "HISS": 0.02}, {"member": "Y_Ti", "note": "Its own record has further notes. HSE06's, DD-r²SCAN's and r²SCAN's rest on an extended curve.", "HSE06": 0.04, "DD-r²SCAN": 0.02, "HISS": 0.01}, {"member": "Sn_Ti", "note": "Its own record has further notes. HSE06's and DD-r²SCAN's rest on an extended curve.", "HSE06": 0.06, "DD-r²SCAN": 0.02, "HISS": 0.02}, {"member": "Bi_Ti", "note": "0 is never the stable charge."}]}]}